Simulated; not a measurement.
{"formula": "InSb2Se4Br", "space_group": "C2/m", "property": "the band gap in LAK, TASK, mTASK or HLE17, semilocal stand-ins for a hybrid", "method": {"name": "a meta-GGA made for gaps, starting from the crystal as relaxed in r²SCAN+rVV10", "program": "VASP 6.6.1", "settings": {"functional": "LAK"}, "run_in": "LAK", "in_general": "Each meta-GGA is self-consistent on the ground state's structure and magnetic order, without spin–orbit coupling. In our tests against measured gaps, mean errors for s–p semiconductors and wide-gap insulators were: TASK +0.1 and −0.5 eV, mTASK +0.4 and +0.5, LAK −0.2 and −2.4, HLE17 −0.3 and −1.7, and r²SCAN −0.6 and −2.5. All were low for oxides with empty d shells, and TASK averaged −0.7 in oxides and fluorides. VASP gives the levels, and our own scripts find the band edges. Any check in GPAW calls Libxc through a wrapper of our own for LAK and HLE17, and makes some of its PAW files afresh."}, "structure": {"cell": {"a": 20.929, "b": 4.005, "c": 12.056, "beta": 118.65}, "sites": [["In", "4i", 0.1636, 0, 0.4394], ["Sb", "4i", 0.2038, 0, 0.0933], ["Sb", "4i", 0.4523, 0, 0.2222], ["Se", "4i", 0.0381, 0, 0.2162], ["Se", "4i", 0.1798, 0, 0.8594], ["Se", "4i", 0.2877, 0, 0.6556], ["Se", "4i", 0.4015, 0, 0.9768], ["Br", "4i", 0.395, 0, 0.4669]], "relaxed_in": "r²SCAN+rVV10", "starting_structure": "a measured one from the Crystallography Open Database"}, "values": {"band_gap_in_LAK_in_eV": 1.46, "excess_of_the_least_direct_gap_over_the_band_gap_in_LAK_in_eV": 0.08}, "notes_on_the_results": {"notes": ["Band gap in LAK, by VASP, on the structure that r²SCAN+rVV10 gave: 1.46 eV, indirect, from a point near k = (0.51, 0, 0.03) to a point near k = (0.67, 0, −0.5). At their nearest, the two edges' k-points lie 0.29 Å⁻¹ apart. The least direct gap is 1.54 eV, at a point near k = (0.5, 0, 0). Here k is in the reciprocal axes of the conventional cell.", "Band gap in r²SCAN+rVV10 itself, by our DFT code in the ground state: 1.27 eV, indirect, from a point near k = (0.52, 0, 0.04) to a point near k = (0.67, 0, −0.5)."]}, "run_times": {"this_calculation": ["VASP, LAK ground state and band-edge search (16 atoms, 24 k-points): 13 min on 16 vCPUs (Intel Xeon)."]}}